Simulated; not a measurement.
{"formula": "ZnWO4", "space_group": "P2/c", "property": "each d shell's own U and V, and the gap and moments with them", "method": {"name": "linear response for U and V in r²SCAN, starting from the crystal as relaxed in r²SCAN", "program": "dft", "settings": {"element": "W"}, "run_in": "r²SCAN+U+V", "as_run": ["The DFT code calculated U and V by linear response in r²SCAN, without spin and with no atom moved, and repeated that until they were self-consistent."], "by_quantity": ["band gap: r²SCAN with its own U and V"], "in_general": "U, the repulsion within a d shell, and V, that with the ligands' p shells, come from their occupations' response to shifted levels, self-consistently in r²SCAN, on the ground state's structure and magnetic order. A U belongs to its functional and orbitals, here the 2+ ions'. Gaps missed measured ones by 0.4 eV on average in chlorides, bromides and chalcogenides, and 1 in oxides. MnF₂'s is over 3 eV too narrow. The DFT code calculates the states, their responses and each U and V. Our own scripts take means, gaps and orbitals' shares from its outputs, and the middle of any V that it gives only as a range.", "caveats": ["U and V are calculated, but the orbitals on which they act were chosen here partly for giving gaps nearer to some measured ones, perhaps including this crystal's."]}, "notes": ["The DFT code calculated U and V by linear response in r²SCAN, without spin and with no atom moved, and repeated that until they were self-consistent."], "structure": {"cell": {"a": 4.675, "b": 5.725, "c": 4.912, "beta": 90.57}, "sites": [["Zn", "2e", 0, 0.1797, 0.25], ["W", "2f", 0.5, 0.683, 0.25], ["O", "4g", 0.2438, 0.124, 0.5969], ["O", "4g", 0.2832, 0.394, 0.0635]], "relaxed_in": "r²SCAN", "starting_structure": "a measured one from the Crystallography Open Database"}, "values": {"mean_U_by_linear_response_in_r²SCAN_in_eV": 3.67, "mean_V_to_the_ligands_by_linear_response_in_r²SCAN_in_eV": 0.86, "band_gap_by_r²SCAN+U+V_in_eV": 3.83, "band_gap_by_r²SCAN+U_with_its_own_U_and_no_V_in_eV": 3.51, "largest_moment_of_an_atom_by_r²SCAN+U+V_in_μB": 0}, "notes_on_the_results": {"notes": ["U: W 3.67 eV. V: W–O 0.97 eV at 1.79 Å and 0.71 eV at 2.14 Å, with 0.90 eV at lengths between.", "Raising the d levels of one W atom drives electrons out of its shell at 0.402 per eV with the potential held, and at 0.166 once the other electrons have responded. U is roughly the difference of those two rates' reciprocals.", "Occupations of the natural d orbitals, out of 1: W, 3.43 electrons, 0.38 × 2, 0.32 × 3 of each spin.", "Band gap: U and V give 3.83 eV, the same U alone gives 3.51 eV, and plain r²SCAN gives 3.29 eV.", "Within 0.3 eV of the k-mesh's band edges, the valence band is 86% O p, and the conduction band 71% W d, 13% O p and 16% other orbitals. Here d is counted on the 2+ ions' orbitals, and the other orbitals are all the rest, such as s bands and the other cations' empty shells."]}, "run_times": {"this_calculation": ["r²SCAN+U+V self-consistent Hubbard parameters by DFPT with ground states and bands (12 atoms, 16 k-points, 16-point q-mesh): 5.5 min on 16 vCPUs (Intel Xeon)."]}}